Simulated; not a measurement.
{"formula": "CaVO3", "space_group": "Pnma", "property": "core-level binding energy in X-ray photoemission", "of": {"line": "Ca 2p3/2"}, "method": {"name": "r²SCAN+U (U = 1 eV on V) without the valence electrons' spin–orbit coupling, with a core electron taken out of one atom in a supercell of 80 atoms, and the valence electrons relaxed (ΔSCF)", "program": "dft", "known_error": "We have set no line with a U against a measurement. Without one, r²SCAN's own energies in crystals with a gap were usually too high, by up to 1.3 eV for a 1s line and 3.8 for others."}, "notes": ["The spins were started in the crystal's antiferromagnetic order.", "Counted from the valence band's top, an energy tells as much of that top as of the atom's charge, and a spectrum that is counted from the Fermi level would lie higher.", "The energies are the calculation's own, with no measured line to set their scale. In the supercell, the DFT code's search for a lower state of the electrons was off. Satellites, vibrations and surfaces are left out.", "The remaining notes are on the crystal's structure and ground state.", "r²SCAN+U can choose the wrong magnetic order, or give one to a crystal that really has none.", "A U can give moments to a compound with one d electron that really has none, as it does the metal SrVO₃, and VO₂, whose ions really pair."], "structure": {"cell": {"a": 5.302, "b": 7.669, "c": 5.296}, "sites": [["Ca", "4c", 0.036, 0.25, 0.4961], ["V", "4a", 0, 0, 0], ["O", "4c", 0.4851, 0.25, 0.5677], ["O", "8d", 0.2183, 0.5343, 0.7011]], "relaxed_in": "r²SCAN+U (U = 1 eV on V)", "starting_structure": "a calculated one from the Materials Project"}, "values": {"binding_energy_from_the_valence_band_top_eV": 347.06, "counted_from": "the valence band's top"}, "ground_state": {"method": "r²SCAN+U", "program": "dft", "energy_above_hull_meV_per_atom": 0, "magnetic_order": "antiferromagnetic"}, "notes_on_the_results": {"notes": ["The hole leaves the supercell charged. The DFT code adds 0.25 eV for its periodic images, with the electrons' permittivity of 7.6 to 9.7 that it gives in PBEsol+U."]}, "run_times": {"this_property": ["r²SCAN+U single point (20 atoms, 32 k-points, spin-polarised): 16 s on 4 vCPUs (AMD EPYC).", "r²SCAN+U single point (20 atoms, 108 k-points, spin-polarised): 14 s on 16 vCPUs (AMD EPYC).", "PBEsol+U DFPT permittivity and Born charges with their ground state (20 atoms, 150 k-points, 600-point k-mesh for the field's response in a reduced basis, spin-polarised): 4.2 min on 32 vCPUs (AMD EPYC).", "pydefect, image-charge correction: 2 s on 4 vCPUs (AMD EPYC).", "r²SCAN+U ΔSCF core-level binding energy from a ground state and a core-hole run (80 atoms, 2×2×2 k-mesh, spin-polarised): 3.2 min on 16 vCPUs (AMD EPYC).", "r²SCAN single point (20 atoms, 32 k-points, spin-polarised): 28 s on 4 vCPUs (AMD EPYC).", "r²SCAN ΔSCF core-level binding energy from a ground state and a core-hole run (80 atoms, 3×3×3 k-mesh, spin-polarised): 6.9 min on 16 vCPUs (AMD EPYC).", "Together these used 5.0 vCPU-hours."]}}